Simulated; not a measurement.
{"film": "hydrogenated amorphous silicon carbide (SiC:H) with 42% H", "gas": "H₂", "bond": "Si–CH₃", "reaction": "Si–CH₃ + H₂ → Si–H + CH₄", "method": "Plane-wave PAW DFT in VASP 6.6.1, at Γ, in fixed periodic cells with one molecule and no spin. The learned potential PET-MAD, with D3(BJ), proposed paths from each bond's roomiest sides, chose the bonds that DFT repeats, and chose the optimiser's steps. r²SCAN+rVV10 converged every minimum and saddle on its own forces at 400 eV, and relaxed down both sides of each saddle. Vibrations, and the energies that an outcome or a doubt quotes, are also at those settings. The other energies are single points at those structures, at 600 eV and with harder PAW datasets for most non-metals, in r²SCAN+rVV10, r²SCAN, rev-vdW-DF2 and PBE0-D3(BJ), of which the last three may prefer other structures. The top and the products were also tried as a triplet and with opposed spins, in r²SCAN+rVV10.", "cells": "The film is modelled by 5 periodic cells, with no surface, which were chosen from 12 for a low energy and a wide gap. Each was built from chosen groups, with no dangling bond, by Wooten, Winer and Weaire's bond switching on our own rough springs, at a chosen 1.95 g/cm³, so its chemistry is assumed, and a deposited film has more defects. The learned potential PET-MAD-S 1.6 then relaxed each, with or without a brief anneal, and kept whichever of 70 or more local disturbances lowered it, and r²SCAN+rVV10 relaxed it to zero stress. This record uses 5 of them, with their atoms relaxed again in VASP.", "atoms_in_a_cell": {"Si": 40, "C": 44, "H": 60}, "check_against_measurements": "These reactions missed our check against the literature, which is thin, and covers only H₂O and H₂ at Si–O, Ge–O, Si–Si and Si–N. With zero-point energies, r²SCAN+rVV10's lowest energies of reaction were 0.5 to 1.6 eV under four measured enthalpies, in silica, a sodium silicate and amorphous silicon, with one sign right. That mean error of 1.1 eV, or 530% of their size, misses both our first mark of 35% and the looser 0.3 eV that replaced it. Looking afterwards, we found each measured value between our lowest and typical ones, so these quickly made cells' most strained bonds are probably weaker than those that such measurements see. Only two of three measured orders were right, as H₂ came out harder to free from silicon than from its nitride. Two barriers met their mark of 25% on average, which says little: H₂'s release from silicon was 36% too high, and SiO₂'s typical barrier for H₂O matched a value that a model only extrapolates from the growth of cracks.", "known_errors": "In 14 such reactions of small molecules, all four functionals put the top too low against CCSD(T), by 0.16 to 0.23 eV on average (12 to 18%). So their agreement doesn't bound the error, and a rate may be 10³ to 10⁴ times too high at 25 °C, though tunnelling would raise the true one. Their energies of reaction were 0.03 to 0.05 eV off (4 to 8%). At 26 bonds in films, none of them a sulphide or selenide, our second DFT code agreed in r²SCAN+rVV10 to about 0.01 eV (1 to 2%). So did a 2×2×2 mesh, but for In₂O₃ and silicon's Si–Si, where it was 0.05 to 0.08 eV higher (3 to 13%). The search can miss the molecule's lowest pose near a bond, which leaves a barrier too low. The rest is by the learned potential. In a cell twice as wide, tops moved by 0.05 eV on average (3%) and products by 0.08 eV (13%), mostly down. The choice of random bonds leaves a typical value unsure by about 0.2 eV (11% of a top, and 27% of an energy of reaction), and a lowest value depends on these cells' few most strained bonds. In eight cases of silicon's compounds with no metal, a search with twice the effort moved no lowest or median top or energy of reaction by over 0.07 eV (7% of their mean size).", "definitions": "The molecule H–Y splits across one of the film's bonds M–X, to give M–Y and X–H. Here M is Si, X is C, and Y is the molecule's other H. Energies over the free gas include the strain of making room in a cell of fixed volume, which a surface would spare, and which can outweigh the bonds' own energies in a dense film or for a large molecule. The molecule reacts alone, inside the film. A second molecule, a surface, a charge or a radical can lower the barrier greatly. Other reactions, as where H goes to an atom that isn't bonded to M, weren't searched, and may be easier or end lower. These products too may lie lower once they have moved further apart. The top is the path's highest saddle, and the barrier counts from the lowest minimum found before it, which is usually the intact molecule near the bond or bound to M. Its way through the film to that minimum isn't included, and may be the slower step. The potential also proposed other forms of the molecule and of the products near the path's two ends, and the ways between those and the path weren't followed. The energy of reaction is that of the products' lowest form found, with the molecule that leaves taken to the gas. Where the film relaxed lower once the gas was taken away, energies count from that. Rates are for one bond, by harmonic transition-state theory, with no tunnelling or back reaction. Only the molecule, M, X and X's own H vibrate, none more softly than 60 cm⁻¹. A prefactor goes with the barrier as given, and so holds the zero-point term. The rate at 1 bar is the rate once there times the chance that a molecule is there, in equilibrium with an ideal gas, and free energies have each gas at 1 bar. The film needn't last at these temperatures.", "search": "The cells have 10 such bonds. The potential searched 10 at random. At the random ones it found a saddle at 10. Those counts aren't DFT's. At each bond with a barrier the potential then tried eight more poses of the intact molecule, and any in which the film had moved far or settled was passed over. DFT relaxed the lowest if it looked likely to add at least 0.08 eV and a tenth to the barrier, beyond any lasting change of the film at the path's start. ", "summary_eV": {"the lowest top over the free gas": {"r²SCAN+rVV10": 2.58, "r²SCAN": 2.68, "rev-vdW-DF2": 2.54, "PBE0-D3(BJ)": 2.6}, "the barrier at the bond with the lowest top": {"r²SCAN+rVV10": 2.61, "r²SCAN": 2.62, "rev-vdW-DF2": 2.56, "PBE0-D3(BJ)": 2.68}, "the lowest energy of reaction": {"r²SCAN+rVV10": -0.5, "r²SCAN": -0.69, "rev-vdW-DF2": -0.51, "PBE0-D3(BJ)": -0.47}, "a typical top over the free gas": {"r²SCAN+rVV10": 2.92, "r²SCAN": 3.03, "rev-vdW-DF2": 2.89, "PBE0-D3(BJ)": 2.89, "note": "It's over 3 bonds."}, "a typical barrier": {"r²SCAN+rVV10": 2.83, "r²SCAN": 2.84, "rev-vdW-DF2": 2.77, "PBE0-D3(BJ)": 2.86, "note": "It's over 3 bonds."}, "a typical energy of reaction": {"r²SCAN+rVV10": -0.19, "r²SCAN": -0.4, "rev-vdW-DF2": -0.18, "PBE0-D3(BJ)": -0.2, "note": "It's over 3 bonds."}}, "methods_agree_on": {"the sign of the lowest energy of reaction": true, "the sign of a typical energy of reaction": true, "the order of the bonds' tops": true, "the order of their energies of reaction": true}, "bonds": [{"cell": 1, "atoms_M_and_X": [29, 84], "chosen_for": "being typical", "outcome": "The path has one saddle. The barrier counts from another minimum of the molecule's, which lies 0.69 eV under the path's start.", "over_the_free_gas_and_the_bare_film_eV": {"before the top": {"r²SCAN+rVV10": 0.18, "r²SCAN": 0.27, "rev-vdW-DF2": 0.22, "PBE0-D3(BJ)": 0.11}, "top": {"r²SCAN+rVV10": 2.91, "r²SCAN": 3.01, "rev-vdW-DF2": 2.87, "PBE0-D3(BJ)": 2.85}, "products": {"r²SCAN+rVV10": -0.11, "r²SCAN": -0.32, "rev-vdW-DF2": -0.11, "PBE0-D3(BJ)": -0.12}}, "barrier_eV": {"r²SCAN+rVV10": 2.73, "r²SCAN": 2.74, "rev-vdW-DF2": 2.65, "PBE0-D3(BJ)": 2.74}, "r²SCAN+rVV10": {"zero-point_energies_to_add_eV": {"before the top": 0.1, "top": 0.13, "products": 0.17}, "top's_imaginary_wavenumber_with_the_rest_of_the_film_held_per_cm": 1019, "bare_film": {"M's_neighbours_Å": "C 1.88, C 1.89, C 1.90, C 1.93", "X's_neighbours_Å": "H 1.10, H 1.10, H 1.10, Si 1.88", "angles_at_X_from_M_degrees": [109, 112, 113], "distances_Å": {"M–X": 1.88}, "Bader_charges": {"M": 2.74, "X": -0.73}, "gap_at_Γ_eV": {"r²SCAN+rVV10": 3.16, "PBE0-D3(BJ)": 4.57}}, "before the top": {"distances_Å": {"M–X": 1.88, "M–Y": 3.74, "Y–H": 0.74, "X–H": 3.53}, "Bader_charges": {"M": 2.74, "X": -0.71, "Y": -0.02, "H": 0.0}, "Y's_neighbours_Å": "H 0.74", "gap_at_Γ_eV": {"r²SCAN+rVV10": 3.14, "PBE0-D3(BJ)": 4.56}}, "top": {"distances_Å": {"M–X": 2.27, "M–Y": 1.69, "Y–H": 1.16, "X–H": 1.28}, "Bader_charges": {"M": 2.7, "X": -0.5, "Y": -0.55, "H": 0.1}, "other_bonds_changed": {"made": {"Si(M)–H(H)": 1}}, "gap_at_Γ_eV": {"r²SCAN+rVV10": 3.16, "PBE0-D3(BJ)": 4.57}}, "products": {"distances_Å": {"M–Y": 1.5}, "Bader_charges": {"M": 2.7, "Y": -0.67}, "Y's_neighbours_Å": "Si 1.50", "gap_at_Γ_eV": {"r²SCAN+rVV10": 3.16, "PBE0-D3(BJ)": 4.57}}, "atoms_about_M_at_the_top_Å": "Si(M) 0.00 0.00 0.00; H(H) -1.55 0.07 -0.60; H(Y) -1.31 -1.02 -0.29; C -0.23 -0.42 1.83; C 0.80 -0.97 -1.45; C 1.38 1.41 0.30; C(X) -1.62 1.32 -0.88; H 0.28 -0.43 -2.27; H -0.18 0.49 2.44; H -0.88 2.09 -1.06; H -1.14 -0.94 2.08; Si 1.36 -1.42 2.00; Si 2.73 0.19 0.81; H -2.38 1.65 -0.17; H -2.08 1.09 -1.85; H -1.08 2.98 0.72; Si 0.13 -2.76 -1.79; H 0.58 2.52 -2.04; H -1.83 -2.35 1.46; H -3.31 -1.10 0.01; Si -1.01 -3.47 0.98; C -1.32 -3.51 -0.85; H -3.45 -1.92 -1.79; H -2.26 3.93 -0.65; H -4.08 1.60 -2.20", "rates": {"25 °C": {"log10_prefactor_per_s": 11.8, "log10_rate_once_there_per_s": -34.3, "log10_rate_at_1_bar_per_s": -43.7, "its_range_over_the_methods": [-45.5, -42.7], "free_energy_of_reaction_eV": -0.06}, "400 °C": {"log10_prefactor_per_s": 11.7, "log10_rate_once_there_per_s": -8.7, "log10_rate_at_1_bar_per_s": -15.7, "its_range_over_the_methods": [-16.5, -15.2], "free_energy_of_reaction_eV": -0.13}, "900 °C": {"log10_prefactor_per_s": 11.5, "log10_rate_once_there_per_s": -0.2, "log10_rate_at_1_bar_per_s": -6.2, "its_range_over_the_methods": [-6.6, -5.9], "free_energy_of_reaction_eV": -0.17}}}}, {"cell": 2, "atoms_M_and_X": [3, 84], "chosen_for": "being typical", "outcome": "The path has one saddle.", "over_the_free_gas_and_the_bare_film_eV": {"before the top": {"r²SCAN+rVV10": 0.13, "r²SCAN": 0.22, "rev-vdW-DF2": 0.16, "PBE0-D3(BJ)": 0.06}, "top": {"r²SCAN+rVV10": 2.97, "r²SCAN": 3.08, "rev-vdW-DF2": 2.95, "PBE0-D3(BJ)": 2.94}, "products": {"r²SCAN+rVV10": -0.25, "r²SCAN": -0.46, "rev-vdW-DF2": -0.23, "PBE0-D3(BJ)": -0.27}}, "barrier_eV": {"r²SCAN+rVV10": 2.84, "r²SCAN": 2.85, "rev-vdW-DF2": 2.78, "PBE0-D3(BJ)": 2.87}, "r²SCAN+rVV10": {"zero-point_energies_to_add_eV": {"before the top": 0.1, "top": 0.11, "products": 0.17}, "top's_imaginary_wavenumber_with_the_rest_of_the_film_held_per_cm": 1363, "bare_film": {"M's_neighbours_Å": "C 1.86, C 1.88, C 1.88, C 1.90", "X's_neighbours_Å": "H 1.09, H 1.10, H 1.10, Si 1.88", "angles_at_X_from_M_degrees": [106, 108, 120], "distances_Å": {"M–X": 1.88}, "Bader_charges": {"M": 2.78, "X": -0.73}, "gap_at_Γ_eV": {"r²SCAN+rVV10": 3.07, "PBE0-D3(BJ)": 4.47}}, "before the top": {"distances_Å": {"M–X": 1.88, "M–Y": 4.12, "Y–H": 0.75, "X–H": 3.54}, "Bader_charges": {"M": 2.78, "X": -0.73, "Y": 0.0, "H": -0.02}, "Y's_neighbours_Å": "H 0.75", "gap_at_Γ_eV": {"r²SCAN+rVV10": 3.08, "PBE0-D3(BJ)": 4.47}}, "top": {"distances_Å": {"M–X": 2.29, "M–Y": 1.74, "Y–H": 1.09, "X–H": 1.35}, "Bader_charges": {"M": 2.79, "X": -0.38, "Y": -0.47, "H": 0.06}, "other_bonds_changed": {"made": {"Si(M)–H(H)": 1}}, "gap_at_Γ_eV": {"r²SCAN+rVV10": 3.02, "PBE0-D3(BJ)": 4.44}}, "products": {"distances_Å": {"M–Y": 1.5}, "Bader_charges": {"M": 2.75, "Y": -0.67}, "Y's_neighbours_Å": "Si 1.50", "gap_at_Γ_eV": {"r²SCAN+rVV10": 3.05, "PBE0-D3(BJ)": 4.46}}, "atoms_about_M_at_the_top_Å": "Si(M) 0.00 0.00 0.00; H(H) 0.64 -1.31 0.77; H(Y) 0.04 -1.74 -0.04; C 1.01 0.03 -1.54; C -1.88 -0.28 -0.09; C 0.16 1.76 0.73; C(X) 1.53 -0.68 1.56; H 1.67 -0.85 -1.61; H 1.22 1.96 0.94; H -0.35 1.82 1.69; H 1.56 0.22 2.18; H 2.46 -0.79 0.99; Si -2.20 -1.08 1.60; Si -0.14 0.03 -2.99; H 1.45 -1.55 2.23; Si -2.21 -1.75 -1.25; H -0.27 -0.38 3.15; H 3.22 0.95 0.22; H -1.91 -2.49 1.27; H -1.46 -2.96 -0.84; H -0.40 -3.43 2.07; H 3.93 -0.44 2.59; H 2.97 -2.48 3.03", "rates": {"25 °C": {"log10_prefactor_per_s": 12.1, "log10_rate_once_there_per_s": -35.9, "log10_rate_at_1_bar_per_s": -44.5, "its_range_over_the_methods": [-46.3, -43.9], "free_energy_of_reaction_eV": -0.2}, "400 °C": {"log10_prefactor_per_s": 11.8, "log10_rate_once_there_per_s": -9.4, "log10_rate_at_1_bar_per_s": -16.1, "its_range_over_the_methods": [-16.9, -15.8], "free_energy_of_reaction_eV": -0.26}, "900 °C": {"log10_prefactor_per_s": 11.6, "log10_rate_once_there_per_s": -0.6, "log10_rate_at_1_bar_per_s": -6.4, "its_range_over_the_methods": [-6.9, -6.3], "free_energy_of_reaction_eV": -0.28}}}}, {"cell": 4, "atoms_M_and_X": [27, 84], "chosen_for": "a low top", "outcome": "The path has one saddle. The barrier counts from another minimum of the molecule's, which lies 0.02 eV under the path's start.", "over_the_free_gas_and_the_bare_film_eV": {"before the top": {"r²SCAN+rVV10": 0.32, "r²SCAN": 0.42, "rev-vdW-DF2": 0.36, "PBE0-D3(BJ)": 0.24}, "top": {"r²SCAN+rVV10": 2.62, "r²SCAN": 2.73, "rev-vdW-DF2": 2.58, "PBE0-D3(BJ)": 2.62}, "products": {"r²SCAN+rVV10": -0.38, "r²SCAN": -0.59, "rev-vdW-DF2": -0.38, "PBE0-D3(BJ)": -0.37}}, "barrier_eV": {"r²SCAN+rVV10": 2.3, "r²SCAN": 2.31, "rev-vdW-DF2": 2.22, "PBE0-D3(BJ)": 2.38}, "r²SCAN+rVV10": {"zero-point_energies_to_add_eV": {"before the top": 0.13, "top": 0.09, "products": 0.16}, "top's_imaginary_wavenumber_with_the_rest_of_the_film_held_per_cm": 1366, "bare_film": {"M's_neighbours_Å": "C 1.89, C 1.92, C 1.94, Si 2.47", "X's_neighbours_Å": "H 1.09, H 1.09, H 1.10, Si 1.89", "angles_at_X_from_M_degrees": [107, 107, 119], "distances_Å": {"M–X": 1.89}, "Bader_charges": {"M": 2.02, "X": -0.74}, "gap_at_Γ_eV": {"r²SCAN+rVV10": 3.24, "PBE0-D3(BJ)": 4.67}}, "before the top": {"distances_Å": {"M–X": 1.89, "M–Y": 2.34, "Y–H": 0.75, "X–H": 2.82}, "Bader_charges": {"M": 2.01, "X": -0.67, "Y": -0.06, "H": 0.03}, "Y's_neighbours_Å": "H 0.75", "gap_at_Γ_eV": {"r²SCAN+rVV10": 3.23, "PBE0-D3(BJ)": 4.66}}, "top": {"distances_Å": {"M–X": 2.27, "M–Y": 1.72, "Y–H": 1.11, "X–H": 1.35}, "Bader_charges": {"M": 1.99, "X": -0.43, "Y": -0.5, "H": 0.09}, "other_bonds_changed": {"made": {"Si(M)–H(H)": 1}}, "gap_at_Γ_eV": {"r²SCAN+rVV10": 2.75, "PBE0-D3(BJ)": 4.14}}, "products": {"distances_Å": {"M–Y": 1.49}, "Bader_charges": {"M": 1.96, "Y": -0.66}, "Y's_neighbours_Å": "Si 1.49", "gap_at_Γ_eV": {"r²SCAN+rVV10": 3.21, "PBE0-D3(BJ)": 4.65}}, "atoms_about_M_at_the_top_Å": "Si(M) 0.00 0.00 0.00; H(H) -0.88 0.90 -1.10; H(Y) -0.14 0.31 -1.68; C 1.38 1.30 0.19; C -0.58 -0.56 1.87; C(X) -1.54 1.66 -0.19; Si 0.32 -2.30 -0.71; H 1.00 2.12 0.80; H -1.53 1.80 0.90; H -1.13 2.58 -0.64; H -2.57 1.52 -0.51; H -2.54 -0.85 -1.59; H -3.54 0.12 0.35; H 2.03 1.65 -2.58; H -1.44 1.54 -3.14; H -0.23 -0.76 -3.93; H 1.43 -1.10 -3.59; H -0.27 4.18 0.55; H 0.43 1.47 -4.12; H -3.06 3.02 -1.85", "rates": {"25 °C": {"log10_prefactor_per_s": 13.2, "log10_rate_once_there_per_s": -25.7, "log10_rate_at_1_bar_per_s": -38.2, "its_range_over_the_methods": [-40.1, -37.5], "free_energy_of_reaction_eV": -0.35}, "400 °C": {"log10_prefactor_per_s": 12.7, "log10_rate_once_there_per_s": -4.5, "log10_rate_at_1_bar_per_s": -13.2, "its_range_over_the_methods": [-14.1, -12.9], "free_energy_of_reaction_eV": -0.42}, "900 °C": {"log10_prefactor_per_s": 12.5, "log10_rate_once_there_per_s": 2.6, "log10_rate_at_1_bar_per_s": -4.7, "its_range_over_the_methods": [-5.2, -4.5], "free_energy_of_reaction_eV": -0.46}}}}, {"cell": 5, "atoms_M_and_X": [20, 83], "chosen_for": "a low top and low products", "outcome": "The path has one saddle. The barrier counts from another minimum of the molecule's, which lies 0.56 eV under the path's start.", "over_the_free_gas_and_the_bare_film_eV": {"top": {"r²SCAN+rVV10": 2.58, "r²SCAN": 2.68, "rev-vdW-DF2": 2.54, "PBE0-D3(BJ)": 2.6}, "products": {"r²SCAN+rVV10": -0.5, "r²SCAN": -0.69, "rev-vdW-DF2": -0.51, "PBE0-D3(BJ)": -0.47}}, "barrier_eV": {"r²SCAN+rVV10": 2.61, "r²SCAN": 2.62, "rev-vdW-DF2": 2.56, "PBE0-D3(BJ)": 2.68}, "r²SCAN+rVV10": {"zero-point_energies_to_add_eV": {"before the top": 0.07, "top": 0.08, "products": 0.15}, "top's_imaginary_wavenumber_with_the_rest_of_the_film_held_per_cm": 1527, "bare_film": {"M's_neighbours_Å": "C 1.86, C 1.88, Si 2.28, Si 2.39", "X's_neighbours_Å": "H 1.09, H 1.09, H 1.10, Si 1.88", "angles_at_X_from_M_degrees": [108, 109, 114], "distances_Å": {"M–X": 1.88}, "Bader_charges": {"M": 1.65, "X": -0.69}, "gap_at_Γ_eV": {"r²SCAN+rVV10": 2.84, "PBE0-D3(BJ)": 4.35}}, "before the top": {"distances_Å": {"M–X": 1.88, "M–Y": 5.66, "Y–H": 0.75, "X–H": 4.72}, "Bader_charges": {"M": 1.65, "X": -0.68, "Y": -0.01, "H": -0.01}, "Y's_neighbours_Å": "H 0.75", "gap_at_Γ_eV": {"r²SCAN+rVV10": 2.84, "PBE0-D3(BJ)": 4.35}}, "top": {"distances_Å": {"M–X": 2.21, "M–Y": 1.73, "Y–H": 1.04, "X–H": 1.46}, "Bader_charges": {"M": 1.44, "X": -0.49, "Y": -0.44, "H": 0.1}, "other_bonds_changed": {"made": {"Si(M)–H(H)": 1}}, "gap_at_Γ_eV": {"r²SCAN+rVV10": 2.6, "PBE0-D3(BJ)": 4.07}}, "products": {"distances_Å": {"M–Y": 1.49}, "Bader_charges": {"M": 1.37, "Y": -0.65}, "Y's_neighbours_Å": "Si 1.49", "gap_at_Γ_eV": {"r²SCAN+rVV10": 2.91, "PBE0-D3(BJ)": 4.4}}, "atoms_about_M_at_the_top_Å": "Si(M) 0.00 0.00 0.00; H(H) -1.32 0.76 0.63; H(Y) -0.54 1.39 0.88; C 0.04 -1.21 -1.43; C(X) -2.18 -0.33 0.20; Si 0.64 -1.48 1.63; Si 1.78 1.33 -0.91; H -0.48 -0.81 -2.32; H -0.39 -2.19 -1.24; H -2.10 -1.38 0.48; H -2.58 -0.25 -0.81; H 1.41 1.74 1.64; H -2.88 0.13 0.90; H -2.29 1.95 -1.07; H -0.90 2.74 -1.77; H -0.65 1.52 3.09; H -1.15 3.53 1.00; H -3.43 2.14 1.42; H -4.59 0.69 0.05", "rates": {"25 °C": {"log10_prefactor_per_s": 11.9, "log10_rate_at_1_bar_per_s": -37.3, "its_range_over_the_methods": [-39.1, -36.6], "free_energy_of_reaction_eV": -0.47}, "400 °C": {"log10_prefactor_per_s": 11.5, "log10_rate_at_1_bar_per_s": -12.8, "its_range_over_the_methods": [-13.6, -12.5], "free_energy_of_reaction_eV": -0.55}, "900 °C": {"log10_prefactor_per_s": 11.3, "log10_rate_at_1_bar_per_s": -4.4, "its_range_over_the_methods": [-4.9, -4.3], "free_energy_of_reaction_eV": -0.59}}}}, {"cell": 5, "atoms_M_and_X": [27, 84], "chosen_for": "being typical", "outcome": "The path has one saddle. The barrier counts from another minimum of the molecule's, which lies 0.06 eV under the path's start.", "over_the_free_gas_and_the_bare_film_eV": {"top": {"r²SCAN+rVV10": 2.89, "r²SCAN": 2.99, "rev-vdW-DF2": 2.85, "PBE0-D3(BJ)": 2.87}, "products": {"r²SCAN+rVV10": -0.22, "r²SCAN": -0.42, "rev-vdW-DF2": -0.21, "PBE0-D3(BJ)": -0.22}}, "barrier_eV": {"r²SCAN+rVV10": 2.93, "r²SCAN": 2.93, "rev-vdW-DF2": 2.87, "PBE0-D3(BJ)": 2.95}, "r²SCAN+rVV10": {"zero-point_energies_to_add_eV": {"before the top": 0.08, "top": 0.12, "products": 0.17}, "top's_imaginary_wavenumber_with_the_rest_of_the_film_held_per_cm": 1234, "bare_film": {"M's_neighbours_Å": "C 1.86, C 1.86, C 1.90, C 1.92", "X's_neighbours_Å": "H 1.09, H 1.10, H 1.10, Si 1.86", "angles_at_X_from_M_degrees": [107, 113, 114], "distances_Å": {"M–X": 1.86}, "Bader_charges": {"M": 2.75, "X": -0.76}, "gap_at_Γ_eV": {"r²SCAN+rVV10": 2.84, "PBE0-D3(BJ)": 4.35}}, "before the top": {"distances_Å": {"M–X": 1.86, "M–Y": 5.26, "Y–H": 0.75, "X–H": 5.33}, "Bader_charges": {"M": 2.75, "X": -0.72, "Y": 0.0, "H": -0.01}, "Y's_neighbours_Å": "H 0.75", "gap_at_Γ_eV": {"r²SCAN+rVV10": 2.84, "PBE0-D3(BJ)": 4.35}}, "top": {"distances_Å": {"M–X": 2.19, "M–Y": 1.71, "Y–H": 1.0, "X–H": 1.4}, "Bader_charges": {"M": 2.74, "X": -0.53, "Y": -0.46, "H": 0.12}, "other_bonds_changed": {"made": {"Si(M)–H(H)": 1}}, "gap_at_Γ_eV": {"r²SCAN+rVV10": 2.85, "PBE0-D3(BJ)": 4.29}}, "products": {"distances_Å": {"M–Y": 1.49}, "Bader_charges": {"M": 2.7, "Y": -0.65}, "Y's_neighbours_Å": "Si 1.49", "gap_at_Γ_eV": {"r²SCAN+rVV10": 2.84, "PBE0-D3(BJ)": 4.35}}, "atoms_about_M_at_the_top_Å": "Si(M) 0.00 0.00 0.00; H(H) -0.96 -0.85 1.02; H(Y) -0.04 -1.02 1.38; C 1.67 0.67 0.55; C 0.63 -1.37 -1.13; C -0.39 1.68 -0.84; C(X) -2.12 -0.38 0.39; Si 1.52 1.88 -0.83; H -2.50 -0.20 -0.61; H -2.47 0.41 1.06; Si -0.25 1.12 -2.63; H -2.54 -1.34 0.73; Si 1.24 -2.77 -0.07; H -0.25 0.70 2.96; C 1.98 -2.13 1.57; C 0.81 0.52 3.17; H -2.34 -0.20 -2.46; Si 0.99 -1.35 3.08; H 0.15 -3.76 0.20; H -0.33 -2.02 3.25; H -3.62 1.58 -0.75; H -2.28 -2.62 2.37; H -4.74 -1.51 0.88", "rates": {"25 °C": {"log10_prefactor_per_s": 11.5, "log10_rate_at_1_bar_per_s": -43.3, "its_range_over_the_methods": [-44.9, -42.5], "free_energy_of_reaction_eV": -0.16}, "400 °C": {"log10_prefactor_per_s": 11.4, "log10_rate_at_1_bar_per_s": -15.5, "its_range_over_the_methods": [-16.2, -15.2], "free_energy_of_reaction_eV": -0.22}, "900 °C": {"log10_prefactor_per_s": 11.2, "log10_rate_at_1_bar_per_s": -6.1, "its_range_over_the_methods": [-6.5, -5.9], "free_energy_of_reaction_eV": -0.23}}}}], "run_times": ["r²SCAN+rVV10 relaxation of the film alone, in VASP, 5 runs (144 atoms): 176 to 213 s each on 16 vCPUs (AMD EPYC, Intel Xeon).", "a search for the reaction's paths with the learned potential PET-MAD and D3(BJ), 5 runs (146 atoms): 468 to 869 s each on 8 vCPUs (Intel Xeon).", "r²SCAN+rVV10 search for the saddle and its two sides, in VASP, with the learned potential PET-MAD choosing the steps, 5 runs (146 atoms): 1,509 to 2,366 s each on 16 vCPUs (AMD EPYC, Intel Xeon).", "r²SCAN+rVV10 relaxation of the products, in VASP, with the learned potential PET-MAD choosing the steps, 10 runs (141 atoms): 139 to 388 s each on 16 vCPUs (AMD EPYC, Intel Xeon).", "r²SCAN+rVV10 relaxation of the film once the gas is taken out, in VASP, with the learned potential PET-MAD choosing the steps, 5 runs (144 atoms): 162 to 381 s each on 16 vCPUs (AMD EPYC, Intel Xeon).", "a search for the molecule's other poses with the learned potential PET-MAD and D3(BJ), 5 runs (146 atoms): 55 to 95 s each on 4 vCPUs (AMD EPYC).", "r²SCAN+rVV10 relaxation of the intact molecule, in VASP, with the learned potential PET-MAD choosing the steps (146 atoms): 79 s on 16 vCPUs (AMD EPYC).", "single points in r²SCAN+rVV10, then rev-vdW-DF2, then r²SCAN, then PBE0-D3(BJ), in VASP, 21 runs (2 to 146 atoms): 162 to 1,252 s each on 16 vCPUs (AMD EPYC, Intel Xeon).", "r²SCAN+rVV10 vibrations of the reacting atoms, by finite differences, in VASP, 20 runs (141 to 146 atoms): 427 to 2,109 s each on 16 vCPUs (AMD EPYC, Intel Xeon).", "r²SCAN+rVV10 single points with no spin, opposed spins and as a triplet, in VASP, 10 runs (141 to 146 atoms): 399 to 681 s each on 16 vCPUs (AMD EPYC, Intel Xeon).", "r²SCAN+rVV10 relaxation and vibrations of the free gas, in VASP, 2 runs (2 to 5 atoms): 198 to 632 s each on 16 vCPUs (AMD EPYC, Intel Xeon)."]}